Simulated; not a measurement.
{"formula": "Zr3GeO8", "space_group": "I-42m", "property": "orbital make-up of the electronic states", "method": {"name": "r²SCAN, with Löwdin's projections of the states", "program": "our DFT code", "known_error": "In our tests on 61 crystals, our DFT code and VASP agreed within 0.05 eV on a centre and 1 point on a share nine times in ten, but another choice of orbitals often changes a share by 10 to 60% of itself, and typically moves a centre by 0.1 eV, or by 0.3 for an early metal's d and 0.7 for a metal's p."}, "notes": ["Our DFT code projects the states on free atoms' orbitals, made orthogonal by Löwdin's method, and our own script averages over energy, so counts and shares are approximate.", "A shell's centre is the mean energy of the middle 80% of its filled states, over all its element's atoms, and its marks are the means around their 10% and 90% points. Its count includes its share of the bonds, so a formally empty shell has one too.", "What a shell has below the lowest energy that is counted, as in the 2s bands of N, O and F, is left out, so its count can be short.", "Energies are from the valence-band top, and states are counted down to −12 eV, or −17 for Ge 4s. A shell may have gaps between its marks, so its centre is a mean and needn't be a level. Weight in a distant band can pull a mark far out, and the centre too.", "The shares of the highest filled and the lowest empty state are means over any states that are degenerate with them. Those within 0.3 eV can differ, since a flatter band nearby can outweigh that state.", "The rest of the states lies in shells that aren't named, such as most elements' outer s, or in no orbital, as between the atoms. Most metals' empty p shells aren't projected on, so their neighbours' counts and shares take in part of that weight.", "The remaining notes are on the crystal's structure and ground state.", "The gap in r²SCAN is typically 20 to 30% too narrow, by our tests."], "values": {"filled_shells": {"Zr 4d": {"electrons_per_atom": 1.7, "centre_eV": -3.2, "lower_mark_eV": -4.9, "upper_mark_eV": -1.3}, "Ge 4s": {"electrons_per_atom": 0.6, "centre_eV": -7.03, "lower_mark_eV": -7.2, "upper_mark_eV": -4.8}, "Ge 4p": {"electrons_per_atom": 0.9, "centre_eV": -4.25, "lower_mark_eV": -5.1, "upper_mark_eV": -2.1}, "O 2p": {"electrons_per_atom": 4.9, "centre_eV": -2.37, "lower_mark_eV": -4.7, "upper_mark_eV": -0.6}}, "shares_within_0.3_eV_of_the_valence_band_top_percent": {"O 2p": 96, "Zr 4d": 3, "the rest": 2}, "shares_within_0.3_eV_of_the_conduction_band_bottom_percent": {"Zr 4d": 85, "O 2p": 10, "Ge 4s": 2, "the rest": 4}, "shares_of_the_highest_filled_state_percent": {"O 2p": 99, "the rest": 1}, "shares_of_the_lowest_empty_state_percent": {"Zr 4d": 91, "O 2p": 6, "the rest": 3}}, "structure": {"cell": {"a": 5.015, "c": 10.493}, "sites": [["Zr", "2a", 0, 0, 0], ["Zr", "4d", 0, 0.5, 0.25], ["Ge", "2b", 0, 0, 0.5], ["O", "8i", 0.1961, 0.1961, 0.1598], ["O", "8i", 0.2132, 0.2132, 0.4113]], "relaxed_in": "r²SCAN", "starting_structure": "a measured one from the Crystallography Open Database"}, "ground_state": {"method": "r²SCAN", "program": "our DFT code", "energy_above_hull_meV_per_atom": 2, "magnetic_order": "none"}, "run_times": {"this_property": ["Our DFT code, r²SCAN single point with density of states (12 atoms, 6×6×6 k-mesh, 12×12×12 k-mesh for the density of states): 15 s on 16 vCPUs (AMD EPYC)."]}}